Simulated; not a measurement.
{"formula": "IrSn2", "space_group": "Fm-3m", "property": "electron–phonon coupling and superconductivity", "method": {"name": "Harmonic phonons and their coupling to the electrons by linear response in PBEsol, with spin–orbit coupling, and then the isotropic Eliashberg equations, with an assumed μ* of 0.13, the conventional value (arXiv:cond-mat/9604124), which we take at the phonons' root mean square energy", "program": "dft", "known_error": "In our tests on 11 heavy superconductors it gave 0.4 to 3.4 times the measured transition temperatures, and typically 0.8 times."}, "notes": ["The mesh of phonons stands for a supercell 13 Å wide. The electrons' smearing of 0.4 eV, with which the phonons were calculated, can hide a weak charge-density wave. For the sums over the Fermi surface, the phonons and their coupling were interpolated onto a much denser mesh.", "Our own script gets the gap at 0 K, which is Δ and not 2Δ, from the isotropic transition by Mitrović's fit, the coherence length from that gap, and the penetration depth from λ and the plasma energy, as means over directions for a crystal without defects.", "It's in PBEsol since we don't run r²SCAN's linear response with spin–orbit coupling."], "caution": "Some of these results are doubtful; see the notes after them.", "values": {"electron_phonon_coupling_lambda": 0.47, "lambda_by_the_element_that_moves": {"Ir": 0.19, "Sn": 0.27}, "three_lowest_branches_share_of_lambda_percent": 52, "most_strongly_coupled_share_of_the_zone_that_gives_half_of_lambda_percent": 40, "superconducting_temperature_K": 0.59, "superconducting_temperature_at_other_mu_star_K": {"0.10": 1.1, "0.16": 0.27}, "superconducting_temperature_anisotropic_K": 0.61, "superconducting_temperature_by_mcmillans_formula_K": 0.69, "superconducting_temperature_by_allen_and_dynes_formula_K": 0.7, "superconducting_gap_meV": 0.089, "london_penetration_depth_nm": 45, "coherence_length_nm": 1100, "sommerfeld_coefficient_with_phonon_enhancement_mJ_per_K2_per_mol_of_formula_units": 4.8, "states_of_both_spins_at_fermi_level_per_eV_per_atom": 0.47, "plasma_energy_eV": 5.4, "root_mean_square_fermi_speed_1e6_m_per_s": 0.71, "coupling_weighted_logarithmic_mean_phonon_energy_meV": 11, "coupling_weighted_root_mean_square_phonon_energy_meV": 14, "lambda_times_mean_square_phonon_energy_meV2": 90, "phonon_energy_below_which_half_of_lambda_lies_meV": 13, "highest_phonon_energy_meV": 22}, "measured": ["Measured: superconducting temperature 0.78 K."], "structure": {"cell": {"a": 6.367}, "sites": [["Ir", "4a", 0, 0, 0], ["Sn", "8c", 0.25, 0.25, 0.25]], "relaxed_in": "r²SCAN", "starting_structure": "a measured one from the Crystallography Open Database"}, "ground_state": {"method": "r²SCAN", "program": "dft", "energy_above_hull_meV_per_atom": 0, "magnetic_order": "none"}, "notes_on_the_results": {"notes": ["The values aren't for the structure given, but for the one to which it relaxes again in PBEsol without spin–orbit coupling, where its volume is 0.9% smaller.", "The density of states is averaged over much less than 0.1 eV, and a mean over that range differs from it.", "The anisotropic transition temperature is from equations that let the gap vary over the Fermi surface, and follow the density of states away from the Fermi level. At a quarter of that temperature, the middle 90% of the states at the Fermi level have gaps of 0.080 to 0.107 meV, a spread of 29% of their mean. With a transition under 1 K, that spread is unsure, and isn't among the values.", "With an eighth of the points on the mesh for the Fermi surface, λ comes out within 1%, and the transition within 0.1 K. The full mesh's density of states is within 3% of the converged one. The phonons' own mesh wasn't refined. The phonons were calculated directly at none of the wavevectors that would double the primitive cell, so an instability there could be missed.", "The remaining notes are on the crystal's structure and ground state.", "Learned potentials relaxed some other structures of this formula and put them higher, and DFT didn't calculate them, so one may still be lower."]}, "run_times": {"this_property": ["PBEsol single point (3 atoms, 5×5×5 k-mesh): 3 s on 4 vCPUs (AMD EPYC).", "PBEsol relaxation, 2 runs (3 atoms, 4 steps): 4 s (8×8×8 k-mesh) and 7 s (15×15×15 k-mesh) on 4 vCPUs (AMD EPYC).", "PBEsol+SOC DFPT electron–phonon coupling with its ground state, Boltzmann resistivity and Eliashberg equations (3 atoms, 9×9×9 k-mesh, 3×3×3 q-mesh, 22×22×22 fine k- and q-mesh): 6.7 min on 60 vCPUs (AMD EPYC).", "Together these used 6.7 vCPU-hours."]}}